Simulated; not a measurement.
{"formula": "KFe4HC13O13", "space_group": "Cc", "property": "Bader charges", "method": {"name": "r²SCAN+rVV10, with Bader's analysis of the density", "program": "our DFT code", "known_error": "In our tests on over 100 crystals, our DFT code's and VASP's mean charges of an element differed by 0.01 e in the median, and by about 0.3 e at most, in perchlorates, where our DFT code's match a calculation with all the electrons."}, "notes": ["Sites are numbered by element in the order of the structure's list, and are given only where an element's atoms differ by 0.05 e or more.", "A Bader charge is not an oxidation state: in a salt it's usually smaller, and in an alloy it also counts how the atoms share the space.", "Our own script averages the atoms' charges, and gives any maximum of the density on a bond between two like atoms of a non-metal or metalloid to those atoms.", "The remaining notes are on the crystal's structure and ground state.", "The gap in r²SCAN+rVV10 is typically 20 to 30% too narrow, by our tests."], "caution": "The crystal's structure or ground state is in some doubt; see the notes after the results.", "values": {"mean_charges_e": {"K": 0.93, "Fe": 0.78, "H": -0.24, "C": 0.92, "O": -1.21}, "charges_of_unlike_sites_e": {"Fe1": 0.72, "Fe2": 0.83, "Fe3": 0.8, "Fe4": 0.75, "C1": 1.01, "C2": 0.99, "C3": 0.95, "C4": 0.99, "C5": 1.0, "C6": 1.01, "C7": 0.99, "C8": 0.96, "C9": 0.88, "C10": 0.98, "C11": 0.95, "C12": 0.25, "C13": 0.97}, "mean_basin_volumes_Å3": {"K": 20.4, "Fe": 9.2, "H": 6.3, "C": 9.4, "O": 18.6}}, "structure": {"cell": {"a": 9.152, "b": 13.487, "c": 14.318, "beta": 91.8}, "sites": [["K", "4a", -0.0028, 0.0515, -0.0031], ["Fe", "4a", 0.0164, 0.3746, 0.1344], ["Fe", "4a", 0.1891, 0.2483, 0.2249], ["Fe", "4a", 0.2733, 0.2169, 0.6767], ["Fe", "4a", 0.4643, 0.1743, 0.8056], ["H", "4a", 0.492, 0.0754, 0.7372], ["C", "4a", 0.0415, 0.4136, 0.3832], ["C", "4a", 0.0566, 0.3139, 0.0302], ["C", "4a", 0.1315, 0.1271, 0.6644], ["C", "4a", 0.1621, 0.4576, 0.1255], ["C", "4a", 0.1754, 0.311, 0.7317], ["C", "4a", 0.2596, 0.1625, 0.3086], ["C", "4a", 0.2577, 0.2679, 0.566], ["C", "4a", 0.2792, 0.3471, 0.28], ["C", "4a", 0.2853, 0.1339, 0.8265], ["C", "4a", 0.3175, 0.2283, 0.1371], ["C", "4a", 0.3786, 0.046, 0.59], ["C", "4a", 0.4638, 0.2634, 0.6906], ["C", "4a", 0.4735, 0.2784, 0.8785], ["O", "4a", 0.0317, 0.1576, 0.1746], ["O", "4a", 0.0356, 0.0735, 0.6502], ["O", "4a", 0.0828, 0.2723, 0.9625], ["O", "4a", 0.0866, 0.4746, 0.4319], ["O", "4a", 0.11, 0.3726, 0.7665], ["O", "4a", 0.1852, 0.0996, 0.8628], ["O", "4a", 0.258, 0.3022, 0.4922], ["O", "4a", 0.2562, 0.4878, 0.6132], ["O", "4a", 0.3078, 0.1086, 0.3633], ["O", "4a", 0.2988, 0.0104, 0.0553], ["O", "4a", 0.3461, 0.4087, 0.3174], ["O", "4a", 0.4059, 0.2158, 0.0831], ["O", "4a", 0.4771, 0.3482, 0.9251]], "relaxed_in": "r²SCAN+rVV10", "starting_structure": "a measured one from the Crystallography Open Database"}, "ground_state": {"method": "r²SCAN+rVV10", "program": "our DFT code", "energy_above_hull_meV_per_atom": 396, "magnetic_order": "none"}, "notes_on_the_results": {"notes": ["The basins leave out 3% of the cell, where the density is under 0.001 electrons per bohr³.", "The remaining notes are on the crystal's structure and ground state.", "Its volume ends 8% smaller than in the measured structure from which it began."]}, "run_times": {"this_property": ["Our DFT code, r²SCAN+rVV10 single point with Bader charges (64 atoms, 48 k-points): 1.9 min on 16 vCPUs (AMD EPYC)."]}}